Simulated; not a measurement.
{"conductor": "CoSi (B20)", "space_group": "P2_13 (198)", "shape": "a free-standing (100) film with both faces ending in Co and Si that, as cut, lies 0.87 Å above the next layer, of Co and Si", "atoms_in_the_bare_cut's_repeat": "Co28Si28", "nominal_thickness_nm_at_r²SCAN's_lattice": 3.07, "series": ["The (100) films of CoSi (B20) with both faces ending in Co and Si that, as cut, lies 0.87 Å above the next layer, of Co and Si", "Conductors' bare films of about 3 nm in thickness"], "about": "The ballistic conductance counts the channels that are open along the current, with the atoms at rest. It's the most that this perfect periodic structure could pass, with ideal contacts, and isn't a resistivity: a real line conducts far less once it's longer than a mean free path, and roughness can scatter its surface's states most.", "method": "Plane-wave PAW DFT in VASP, in r²SCAN, PBEsol, RPBE and PBEsol+SOC, at 450 eV, with the datasets Si and Co, about 15 Å of vacuum and no dipole correction. The structure is r²SCAN's, and in PBEsol and RPBE it's scaled evenly to that method's own bulk volume, without being relaxed again. PBEsol+SOC adds spin–orbit coupling to PBEsol's converged potential, without further self-consistency. The self-consistent run, which gives the work function, has a Gaussian smearing of 0.06 eV, and k-points that span 60 Å or more. In its fixed potential we took the bands and their slopes at 392 k-points in r²SCAN. Our own script then continued each level linearly across its cell of that mesh, found the chemical potential at 300 K, and averaged the number of open channels over the electrons' energies. The bulk's values are calculated likewise, along the same direction. The nominal thickness is that of a layer that holds the conductor's atoms at the bulk's mean volume for an atom. The excess energy is at 0 K, over as much of the bulk crystal as its atoms make. 1 fΩ m² is 10⁻¹⁵ Ω m², and one quantum is 77.5 µS.", "structure_found_by": "It's a flat cut through the crystal. It keeps r²SCAN's bulk lattice along its plane, in the shortest repeat. PBEsol relaxed all its atoms, both as cut and from a shaken start with no symmetry. The shaken one ended no lower, to within 14 meV, so r²SCAN then relaxed the other. Longer repeats and other packings weren't searched, so it needn't be the lowest form, and a real film might reconstruct or break up. r²SCAN's relaxation has 0.1 eV of smearing, and k-points that span 40 Å or more. With those it also tried a start with parallel moments and one with mixed signs. The cell is 0.140 eV lower with moments, so it was relaxed again with them, and the other methods start from those. Each method's final run also started from larger moments, whose state is taken, with no further relaxation, if it's over 3 meV lower. Another magnetic order may be lower still.", "tests": "Our sums gave free electrons' exact conductance within 1% in one, two and three dimensions, but they can miscount at a node or a small gap, usually upwards, unless the mesh there is very fine. Several metals' bulk conductances are within about 1% of those that a second code, our DFT code, gave by another method, and CoSi's and CuAl2's within 3%. A finer mesh moved most tested bulks' by at most about 1%. In seven films, of Cu, Ru, Mo, NiAl, MoP, CoSi and NbAs, a cutoff of 600 eV, 5 Å more vacuum, denser k-points or a finer mesh for the bands moved r²SCAN's conductance by at most 1.1%, its excess energy by 0.4% and its work function by 0.03 eV (0.7%). ", "lab_check": "The conductance hasn't been checked against measurements. The work functions missed our check, on 24 clean faces of ten elements, in films of 1.5 nm or more, against Derry, Kern and Worth's recommended values (as arXiv:1902.07811 quotes them). On average r²SCAN's were 0.28 eV (5.9%) off, PBEsol's 0.20 eV (4.2%) and RPBE's 0.41 eV (8.7%), mostly too low, where our mark was 5%. Their changes between faces were 38 to 43% off, against a mark of 35%, though about 89% had the right sign.", "doubts": ["Some of these results are doubtful; see the notes after them."], "results": {"r²SCAN": {"ballistic_conductance_along": {"[010]": {"in_quanta_of_2e2_over_h_per_nm_of_width": 5.06, "per_area_of_the_cross_section_per_fOhm_m2": 0.128, "the_bulk's_per_fOhm_m2": 0.0657, "over_the_bulk's": 1.95, "quanta_with_the_chemical_potential_shifted_by_eV": {"-0.2": 9.62, "-0.1": 5.24, "+0.1": 6.44, "+0.2": 6.76}, "percent_in_the_up_spin": 50, "conductivity_over_the_bulk's_if_all_states_had_one_lifetime": 2.45}, "[001]": {"in_quanta_of_2e2_over_h_per_nm_of_width": 4.19, "per_area_of_the_cross_section_per_fOhm_m2": 0.106, "the_bulk's_per_fOhm_m2": 0.0657, "over_the_bulk's": 1.61, "quanta_with_the_chemical_potential_shifted_by_eV": {"-0.2": 8.17, "-0.1": 5.0, "+0.1": 4.95, "+0.2": 5.59}, "percent_in_the_up_spin": 50, "conductivity_over_the_bulk's_if_all_states_had_one_lifetime": 1.54}}, "density_of_states_at_the_chemical_potential_per_eV_and_atom_of_the_conductor": 0.177, "the_bulk's_density_of_states": 0.141, "work_function_eV": 4.51, "excess_energy_eV_per_atom": 0.087, "excess_energy_per_nominal_surface_J_m2": 2.04, "moments_in_the_atoms'_spheres_muB": {"least": -0.84, "most": 0.84, "sum": 0.0}}, "PBEsol": {"lengths_scaled_by": 1.0007, "ballistic_conductance_along": {"[010]": {"in_quanta_of_2e2_over_h_per_nm_of_width": 6.97, "per_area_of_the_cross_section_per_fOhm_m2": 0.176, "the_bulk's_per_fOhm_m2": 0.0757, "over_the_bulk's": 2.33, "quanta_with_the_chemical_potential_shifted_by_eV": {"-0.2": 11.2, "-0.1": 7.06, "+0.1": 6.57, "+0.2": 7.21}, "conductivity_over_the_bulk's_if_all_states_had_one_lifetime": 1.97}, "[001]": {"in_quanta_of_2e2_over_h_per_nm_of_width": 5.86, "per_area_of_the_cross_section_per_fOhm_m2": 0.148, "the_bulk's_per_fOhm_m2": 0.0757, "over_the_bulk's": 1.95, "quanta_with_the_chemical_potential_shifted_by_eV": {"-0.2": 10.6, "-0.1": 6.8, "+0.1": 6.3, "+0.2": 6.07}, "conductivity_over_the_bulk's_if_all_states_had_one_lifetime": 1.63}}, "density_of_states_at_the_chemical_potential_per_eV_and_atom_of_the_conductor": 0.333, "the_bulk's_density_of_states": 0.159, "work_function_eV": 4.6, "excess_energy_eV_per_atom": 0.099, "excess_energy_per_nominal_surface_J_m2": 2.3, "moments_in_the_atoms'_spheres_muB": "none"}, "RPBE": {"lengths_scaled_by": 1.0161, "ballistic_conductance_along": {"[010]": {"in_quanta_of_2e2_over_h_per_nm_of_width": 6.0, "per_area_of_the_cross_section_per_fOhm_m2": 0.149, "the_bulk's_per_fOhm_m2": 0.0754, "over_the_bulk's": 1.98, "quanta_with_the_chemical_potential_shifted_by_eV": {"-0.2": 11.7, "-0.1": 7.74, "+0.1": 6.37, "+0.2": 7.15}, "percent_in_the_up_spin": 50, "conductivity_over_the_bulk's_if_all_states_had_one_lifetime": 1.71}, "[001]": {"in_quanta_of_2e2_over_h_per_nm_of_width": 5.23, "per_area_of_the_cross_section_per_fOhm_m2": 0.13, "the_bulk's_per_fOhm_m2": 0.0754, "over_the_bulk's": 1.72, "quanta_with_the_chemical_potential_shifted_by_eV": {"-0.2": 10.5, "-0.1": 7.24, "+0.1": 5.85, "+0.2": 6.54}, "percent_in_the_up_spin": 50, "conductivity_over_the_bulk's_if_all_states_had_one_lifetime": 1.42}}, "density_of_states_at_the_chemical_potential_per_eV_and_atom_of_the_conductor": 0.326, "the_bulk's_density_of_states": 0.172, "work_function_eV": 4.43, "excess_energy_eV_per_atom": 0.078, "excess_energy_per_nominal_surface_J_m2": 1.76, "moments_in_the_atoms'_spheres_muB": {"least": -0.26, "most": 0.26, "sum": 0.0}}, "PBEsol+SOC": {"lengths_scaled_by": 1.0007, "ballistic_conductance_along": {"[010]": {"in_quanta_of_2e2_over_h_per_nm_of_width": 6.91, "per_area_of_the_cross_section_per_fOhm_m2": 0.174, "the_bulk's_per_fOhm_m2": 0.0743, "over_the_bulk's": 2.35, "quanta_with_the_chemical_potential_shifted_by_eV": {"-0.2": 10.8, "-0.1": 6.95, "+0.1": 6.53, "+0.2": 7.19}, "conductivity_over_the_bulk's_if_all_states_had_one_lifetime": 1.98}, "[001]": {"in_quanta_of_2e2_over_h_per_nm_of_width": 5.75, "per_area_of_the_cross_section_per_fOhm_m2": 0.145, "the_bulk's_per_fOhm_m2": 0.0743, "over_the_bulk's": 1.95, "quanta_with_the_chemical_potential_shifted_by_eV": {"-0.2": 10.4, "-0.1": 6.68, "+0.1": 6.27, "+0.2": 6.04}, "conductivity_over_the_bulk's_if_all_states_had_one_lifetime": 1.62}}, "density_of_states_at_the_chemical_potential_per_eV_and_atom_of_the_conductor": 0.332, "the_bulk's_density_of_states": 0.158}}, "agreement_on_the_conductance_per_area": {"[010]": {"range_across_methods_as_percent_of_their_mean": 31, "it_is": "above the bulk's in every method"}, "[001]": {"range_across_methods_as_percent_of_their_mean": 32, "it_is": "above the bulk's in every method"}}, "inside_the_film": {"about": "In r²SCAN. The shares of the conductance along [010] weigh each state by its projections on the atoms' spheres, which favour d orbitals.", "layers": 56, "spacings_of_the_top_layers_in_the_bulk_and_here_A": [[0.047, -0.024], [0.821, 0.606], [0.047, 0.273]], "percent_of_the_conductance_by_layer_from_the_top": [["Co", 5.2], ["Si", 1.0], ["Si", 1.1], ["Co", 8.8], ["Co", 4.7], ["Si", 0.3], ["Si", 0.4], ["Co", 5.0], ["Co", 4.5], ["Si", 0.2], ["Si", 0.2], ["Co", 3.4], ["Co", 2.2], ["Si", 0.1], ["Si", 0.1], ["Co", 2.0], ["Co", 1.9], ["Si", 0.1], ["Si", 0.1], ["Co", 1.4], ["Co", 1.7], ["Si", 0.1], ["Si", 0.1], ["Co", 1.7], ["Co", 1.6], ["Si", 0.1], ["Si", 0.1], ["Co", 1.5], ["Co", 1.5], ["Si", 0.1], ["Si", 0.1], ["Co", 1.6], ["Co", 1.7], ["Si", 0.1], ["Si", 0.1], ["Co", 1.7], ["Co", 1.5], ["Si", 0.1], ["Si", 0.1], ["Co", 1.9], ["Co", 2.0], ["Si", 0.1], ["Si", 0.1], ["Co", 2.3], ["Co", 3.4], ["Si", 0.2], ["Si", 0.2], ["Co", 4.5], ["Co", 5.1], ["Si", 0.4], ["Si", 0.3], ["Co", 4.7], ["Co", 8.9], ["Si", 1.1], ["Si", 1.0], ["Co", 5.3]], "surface_states": {"about": "States with over three quarters of their weight within 5 Å of the outermost atoms. We haven't tested which of them are topological.", "percent_of_the_conductance": 49, "percent_of_the_atoms_that_lie_there": 36}}, "structure_in_r²SCAN": {"repeat_A": [[4.3833, 0.0, 0.0], [0.0, 4.3833, 0.0]], "currents'_directions": {"[010]": [1.0, 0.0, 0.0], "[001]": [0.0, 1.0, 0.0]}, "atoms_A": [["Co", 5.916, 3.786, 7.591], ["Si", 5.085, 5.969, 7.568], ["Si", 3.721, 3.714, 8.173], ["Co", 7.24, 5.952, 8.446], ["Co", 5.001, 5.016, 9.708], ["Si", 5.89, 2.872, 9.724], ["Si", 7.254, 5.048, 10.542], ["Co", 3.767, 2.807, 10.6], ["Co", 5.928, 3.733, 11.871], ["Si", 5.064, 5.876, 11.942], ["Si", 3.689, 3.688, 12.75], ["Co", 7.207, 5.926, 12.79], ["Co", 5.019, 5.012, 14.073], ["Si", 5.889, 2.868, 14.123], ["Si", 7.258, 5.063, 14.942], ["Co", 3.743, 2.824, 14.985], ["Co", 5.934, 3.74, 16.263], ["Si", 5.067, 5.886, 16.313], ["Si", 3.697, 3.695, 17.133], ["Co", 7.214, 5.933, 17.176], ["Co", 5.022, 5.02, 18.455], ["Si", 5.89, 2.875, 18.503], ["Si", 7.261, 5.067, 19.324], ["Co", 3.744, 2.829, 19.368], ["Co", 5.935, 3.744, 20.647], ["Si", 5.069, 5.889, 20.694], ["Si", 3.698, 3.698, 21.515], ["Co", 7.214, 5.936, 21.561], ["Co", 5.022, 5.022, 22.839], ["Si", 5.889, 2.877, 22.885], ["Si", 7.26, 5.069, 23.706], ["Co", 3.744, 2.831, 23.753], ["Co", 5.936, 3.746, 25.032], ["Si", 5.069, 5.891, 25.076], ["Si", 3.698, 3.7, 25.897], ["Co", 7.214, 5.938, 25.945], ["Co", 5.022, 5.025, 27.224], ["Si", 5.889, 2.88, 27.267], ["Si", 7.259, 5.072, 28.087], ["Co", 3.742, 2.835, 28.137], ["Co", 5.934, 3.751, 29.415], ["Si", 5.067, 5.895, 29.458], ["Si", 3.698, 3.707, 30.277], ["Co", 7.21, 5.946, 30.327], ["Co", 5.015, 5.032, 31.61], ["Si", 5.881, 2.887, 31.65], ["Si", 7.255, 5.082, 32.458], ["Co", 3.736, 2.842, 32.529], ["Co", 5.959, 3.768, 33.8], ["Si", 5.062, 5.91, 33.858], ["Si", 3.699, 3.703, 34.676], ["Co", 7.192, 5.942, 34.692], ["Co", 5.049, 5.006, 35.954], ["Si", 5.913, 2.861, 36.227], ["Si", 7.277, 4.99, 36.832], ["Co", 3.724, 2.789, 36.809]], "their_moments_muB": [0.84, -0.03, -0.01, 0.24, 0.44, -0.01, -0.01, 0.28, 0.06, 0.0, 0.0, -0.17, -0.02, 0.0, 0.0, 0.01, 0.01, 0.0, 0.0, -0.01, 0.0, 0.0, 0.0, 0.0, 0.0, 0.0, 0.0, 0.0, 0.0, 0.0, 0.0, 0.0, 0.0, 0.0, 0.0, 0.0, 0.01, 0.0, 0.0, -0.01, -0.01, 0.0, 0.0, 0.02, 0.17, 0.0, 0.0, -0.06, -0.28, 0.01, 0.01, -0.44, -0.24, 0.01, 0.03, -0.84]}, "notes_on_the_results": {"doubts": ["It has moments in r²SCAN, unlike the bulk in these runs. r²SCAN tends to overestimate a metal's moments, so they may be too large or spurious.", "The methods differ by over half on the largest moment, which is part of their spread."]}, "run_times": ["r²SCAN relaxation of a bulk crystal, in VASP, 2 runs (8 atoms): 38 to 70 s each on 16 vCPUs (AMD EPYC).", "r²SCAN bands of a bulk crystal, in VASP (8 atoms): 986 s on 32 vCPUs (Intel Xeon).", "PBEsol relaxation of a bulk crystal, in VASP, 2 runs (8 atoms): 15 to 37 s each on 16 vCPUs (AMD EPYC).", "PBEsol bands of a bulk crystal, in VASP (8 atoms): 560 s on 32 vCPUs (AMD EPYC).", "RPBE relaxation of a bulk crystal, in VASP, 2 runs (8 atoms): 25 to 71 s each on 16 vCPUs (AMD EPYC).", "RPBE bands of a bulk crystal, in VASP (8 atoms): 476 s on 32 vCPUs (Intel Xeon).", "PBEsol bands with spin–orbit coupling of a bulk crystal, in VASP (8 atoms): 2,521 s on 32 vCPUs (AMD EPYC).", "PBEsol relaxation of a film, in VASP, 2 runs (56 atoms): 1,781 to 5,250 s each on 32 vCPUs (AMD EPYC).", "r²SCAN relaxation of a film, in VASP, 2 runs (56 atoms): 6,783 to 18,710 s each on 32 vCPUs (Intel Xeon).", "r²SCAN single point of a film, in VASP, 3 runs (56 atoms): 9,978 to 24,759 s each on 32 vCPUs (AMD EPYC, Intel Xeon).", "r²SCAN relaxation of a film, in VASP, which ended unfinished (56 atoms): 36,747 s on 32 vCPUs (AMD EPYC).", "single point or bands in VASP, with no result as it passed its time limit: 60,004 s on 32 vCPUs (Intel Xeon).", "r²SCAN bands of a film, in VASP (56 atoms): 51,061 s on 32 vCPUs (Intel Xeon).", "r²SCAN single point of a bulk crystal, in VASP (8 atoms): 175 s on 16 vCPUs (AMD EPYC).", "PBEsol bands of a film, in VASP (56 atoms): 31,795 s on 32 vCPUs (Intel Xeon).", "PBEsol single point of a film, in VASP (56 atoms): 13,502 s on 32 vCPUs (AMD EPYC).", "PBEsol single point of a bulk crystal, in VASP (8 atoms): 135 s on 16 vCPUs (Intel Xeon).", "RPBE bands of a film, in VASP (56 atoms): 32,212 s on 32 vCPUs (Intel Xeon).", "RPBE single point of a film, in VASP (56 atoms): 13,403 s on 32 vCPUs (Intel Xeon).", "RPBE single point of a bulk crystal, in VASP (8 atoms): 84 s on 16 vCPUs (AMD EPYC).", "PBEsol bands with spin–orbit coupling of a film, in VASP (56 atoms): 26,555 s on 32 vCPUs (AMD EPYC)."]}